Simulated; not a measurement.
{"formula": "TiO2", "space_group": "P2_1/c", "property": "point defect", "of": {"defect": "interstitial H"}, "method": {"name": "HSE06 supercell at one k-point, with the atoms held where r²SCAN left them after a search in PBEsol, and corrected for its size", "program": "VASP 6.6.1, with our DFT code for the band gap and the permittivities, and pydefect 0.10.1 for the correction"}, "notes": ["Charges from +1 to −1 were calculated, in a supercell of 96 atoms whose images lie 10.1 Å apart. There, at one mean-value k-point, away from Γ, VASP relaxed 13 defect structures with PBEsol, and then, with r²SCAN, the best at each charge that the defect held. A relaxation stops, often at its first step in the second functional, once it is predicted to gain under 4 meV more in the first or 8 meV in the second, and that gain is counted. One that runs out of steps may have up to 50 meV left. The size correction (after Kumagai and Oba) uses a static permittivity of 21 to 30 by axis.", "Only its likeliest places were calculated, so a lower one may have been missed. Only the nearest neighbours are listed, so longer bonds may be left out.", "In such a compound of Ti, HSE06's gap may be too wide as well as too narrow, and the levels' depths err with it.", "The remaining notes are on the crystal's structure and ground state.", "The gap in r²SCAN is typically 20 to 30% too narrow, by our tests."], "values": {"host_band_gap_eV": 3.84, "stable_charges": [1, 0], "further_charges_may_be_stable": true, "transition_levels": [{"charges": "+1/0", "above_valence_band_eV": 3.3, "below_conduction_band_eV": 0.54}]}, "structure": {"cell": {"a": 4.804, "b": 4.866, "c": 5.04, "beta": 99.87}, "sites": [["Ti", "4e", 0.223, 0.0545, 0.2855], ["O", "4e", 0.0537, 0.742, 0.5366], ["O", "4e", 0.4365, 0.1777, 0.6477]], "relaxed_in": "r²SCAN", "starting_structure": "a calculated one from the Materials Project"}, "ground_state": {"method": "r²SCAN", "program": "our DFT code", "energy_above_hull_meV_per_atom": 41, "magnetic_order": "none"}, "notes_on_the_results": {"notes": ["VASP then ran HSE06 on three of the defect's structures and on the perfect cell, with the atoms held. Those are the states that were stable in r²SCAN or might become so, and the hybrid hasn't tested any other charge. The valence-band top is the perfect cell's highest level, moved by r²SCAN's step from its k-point to the true top, and the gap of 3.8 eV is HSE06's by our DFT code.", "As the Fermi level rises through the gap, the defect's charge goes from +1 to 0. (+1/0) lies 3.30 eV above the valence-band top and 0.54 eV below the conduction-band bottom. No negative state was found to be stable in the gap (but no starting structure put a second electron into the first one's distortion).", "Counting from the valence-band top, the study from r²SCAN's energies, in the same gap, has (+1/0) at 3.44 eV. That study's energy at a charge of 0 isn't plain r²SCAN's, whose self-interaction tends to spread a carrier. The trapped electron's energy is taken from its orbital, as calculated in the same structure without that carrier.", "At a charge of +1, it has 1 O at 0.98 Å. At a charge of 0, with one unpaired electron and 74% of the atoms' spin on one Ti, it has 1 O at 0.98 Å.", "With self-interaction taken out, the study in r²SCAN traps an electron 0.40 eV from the conduction-band bottom, at a charge of 0. Methods can differ by half an eV or more on such a carrier, even on one structure.", "The remaining notes are on the crystal's structure and ground state.", "The crystal lies 41 meV per atom above another structure of this formula, a measured one (COD 7206075) in space group I4_1/amd.", "Another structure of this formula, a measured one (COD 9001681) in space group P4_2/mnm, lies 27 meV per atom below the crystal."], "on_the_method": {"known_error": "This sort of defect wasn't checked systematically, but donors' levels deeper than 0.1 eV were 0.3 eV from measured ones on average, and anion vacancies' 0.5 eV."}}, "run_times": {"this_property": ["Our DFT code, r²SCAN single point (12 atoms, 90 k-points): 7 s on 4 vCPUs (AMD EPYC).", "Our DFT code, HSE06 single point with band energies (12 atoms, 90 k-points, bands at 5 k-points): 59 s on 16 vCPUs (AMD EPYC).", "Our DFT code, r²SCAN single point with band energies (12 atoms, 160 k-points, bands at 4 k-points): 10 s on 4 vCPUs (AMD EPYC).", "Our DFT code, r²SCAN DFPT Γ-point phonons, permittivity and Born charges with their ground state (12 atoms, 126 k-points, further k-points of its own for the field's response): 22 s on 16 vCPUs (AMD EPYC).", "pydefect, finite-size charge corrections, 22 runs: 2 to 4 s each on 4 vCPUs (AMD EPYC), summing to 60 s.", "Its runs, timed or not, include those on the perfect crystal, and the semilocal search for the defect's structures."]}}